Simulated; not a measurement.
{"formula": "C16H12NiO12", "space_group": "P-1", "property": "magnetic ground state among collinear orders", "method": {"name": "r²SCAN+rVV10", "program": "dft", "known_error": "On insulators without a U in our tests, it told rightly whether a magnet has a net moment or is an antiferromagnet in 124 of 135, missed measured ordered moments by 0.4 μB on average, and gave an order to 9 of 22 that really have none. Its competing phases and elements may have used any of our builds. Put on one zero, their energies agreed within 0.13 meV per atom in nine of ten, but about one magnetic run in fifty ended in another state."}, "notes": ["The moments are spins alone, and a site's is that within a sphere whose radius is about 0.4 of its atom's shortest bond.", "A label such as O6 counts that element's sites, in the structure's order.", "Without a U, the gap in r²SCAN+rVV10 of a compound with moments on an open d shell can be several times too narrow."], "caution": "Some of these results are doubtful; see the notes after them.", "structure": {"cell": {"a": 4.904, "b": 6.287, "c": 12.21, "alpha": 76.31, "beta": 85.35, "gamma": 85.59}, "sites": [["Ni", "1a", 0, 0, 0], ["H", "2i", 0.091, 0.6109, 0.0666], ["H", "2i", 0.1274, 0.0904, 0.1835], ["H", "2i", 0.2717, 0.6537, 0.9552], ["H", "2i", 0.3509, 0.3461, 0.2209], ["H", "2i", 0.4046, 0.0267, 0.1206], ["H", "2i", 0.4252, 0.1065, 0.6583], ["C", "2i", 0.0513, 0.7851, 0.614], ["C", "2i", 0.0982, 0.5236, 0.4538], ["C", "2i", 0.1279, 0.3952, 0.3734], ["C", "2i", 0.2625, 0.6991, 0.4428], ["C", "2i", 0.3125, 0.3239, 0.8261], ["C", "2i", 0.3235, 0.4432, 0.2836], ["C", "2i", 0.4498, 0.7542, 0.3513], ["C", "2i", 0.4797, 0.624, 0.2722], ["O", "2i", 0.0507, 0.9081, 0.6769], ["O", "2i", 0.1906, 0.482, 0.8587], ["O", "2i", 0.2332, 0.7079, 0.0236], ["O", "2i", 0.2256, 0.1077, 0.1095], ["O", "2i", 0.2388, 0.8223, 0.5223], ["O", "2i", 0.2712, 0.1222, 0.8661]], "relaxed_in": "r²SCAN+rVV10", "starting_structure": "a measured one from the Crystallography Open Database"}, "values": {"magnetic_order": "ferromagnetic", "kind_of_order_is_decided_in_this_method": false, "net_moment_μB_per_formula_unit": 2.0, "magnetisation_T": 0.064, "site_moments_μB": {"Ni": 1.69, "O6": 0.03}, "list_of_orders": [{"order": "spins opposed in all of the Ni–Ni pairs at 4.90 Å, none at 6.29 Å and none at 12.21 Å", "energy_meV_per_magnetic_atom": -0.1}, {"order": "spins opposed in all of the Ni–Ni pairs at 4.90 Å, none at 6.29 Å and all at 12.21 Å", "energy_meV_per_magnetic_atom": -0.1}, {"order": "spins opposed in all of the Ni–Ni pairs at 4.90 Å, all at 6.29 Å and none at 12.21 Å", "energy_meV_per_magnetic_atom": -0.1}, {"order": "spins opposed in all of the Ni–Ni pairs at 4.90 Å, all at 6.29 Å and all at 12.21 Å", "energy_meV_per_magnetic_atom": -0.1}, {"order": "parallel spins", "energy_meV_per_magnetic_atom": 0}]}, "ground_state": {"method": "r²SCAN+rVV10", "program": "dft", "energy_above_hull_meV_per_atom": 132}, "notes_on_the_results": {"notes": ["By their coarse meshes of k-points, the list's energies can be several meV off.", "The lowest orders that were compared lie within 1 meV per magnetic atom of each other, so in this method the crystal would order only below about 10 K, if at all, unless other pairs of spins couple more strongly.", "Its volume ends 7% smaller than in the measured structure from which it began. The calculation leaves out thermal and zero-point expansion.", "The magnetic order is undecided, since the lowest states are too close to rank with confidence. One of them has opposed spins and no net moment, and the values are for another.", "No state is clearly lower than this one, of those found from nine collinear starts. The list's distances and energies, per Ni, are from rougher runs with fewer k-points, on the structure relaxed from parallel spins. With the full k-points, and relaxed only where that promised a gain, the best other state lies 0.1 meV per Ni lower. That is so slight that parallel spins are shown by convention. The list leaves out further states, from −0.1 up.", "Removing the spin costs 2.0 eV with no atom moved, so that wasn't relaxed."]}}